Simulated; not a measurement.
{"material": "amorphous SiO₂/largely crystalline HfO₂ with an oxide layer of 75% U and 25% Te", "family": "dipole layers between amorphous silica and largely crystalline hafnia", "design": {"dopant": "Te", "codopant": "U", "share": 75}, "added_cations_1e14_per_cm2": {"Te": 1.81, "U": 5.44}, "method": "Learned potentials made this structure. NEP89 quenched the two films, and PET-MAD relaxed them, and then, with every mass set to 25 u, melted the middle of the stack at 5000 K, held it at 3200 K for 4.5 ps, cooled it to 1400 K in 9 ps and then to 100 K, and relaxed it. r²SCAN at 500 eV (PAW, Γ point, dipole correction) then relaxed it for up to 12 steps, towards 0.12 eV/Å. Atoms tagged 0 stayed where the potentials put them, and those tagged 2 moved as one body. The undoped stacks' and crystalline oxides' values were calculated beforehand in the DFT code, with the same PAW files. A threshold shift is the vacuum step of a blank, which is the same stack with a layer of HfO₂, less this stack's.", "check_against_measurements": "This method missed its check: for six elements, differences between mean shifts were 0.32 V off, where 0.25 was allowed and predicting no change gives 0.44. That supports a large change's direction, and not its size. The other quantities are unchecked. No measured shift was compared for Te. No measured shift was compared for U.", "limits": "There is no silicon channel, gate metal or fixed charge, and the layer was put at the interface by hand. The potentials have no explicit long-range electrostatics. PET-MAD's energies favour large dipoles more than r²SCAN's do, so it probably exaggerates differences between layers. The slab's free faces can set its gap. The melt's height is fixed by an assumed volume for each oxide, which the added thickness mostly repeats.", "note": "This is one small glass. Its step scatters from glass to glass by 0.6 to 1.2 V, depending on the layer, so only the mean of many is a prediction. A state's shares are as the DFT code divides it among the atoms, and another division would give other shares.", "zero_of_the_shifts": "The blank only adds HfO₂ to HfO₂, which should shift nothing, yet its vacuum step lies 0.26 ± 0.05 V from that of the stack with no layer, for an unknown cause. So the zero of these shifts is unsure by about that much, and those from the blank were mostly more negative than the measured ones.", "threshold_shift_of_all_cells_V": {"mean": -0.305, "standard_error": 0.071, "cells": 121, "mean_from_the_stack_with_no_layer": -0.029}, "r2SCAN": {"vacuum_step_hafnia_less_silica_eV": 0.191, "slab_gap_eV": 0.5, "highest_filled_state_shares": {"Si": 0.0, "O": 0.95, "Hf": 0.05, "U": 0.0, "Te": 0.0}, "lowest_empty_state_shares": {"Si": 0.0, "O": 0.09, "Hf": 0.0, "U": 0.9, "Te": 0.0}, "threshold_shift_V": -1.735, "largest_force_left_eV_per_angstrom": 0.54, "dopants": {"Te": {"effective_coordination_number": 3.28, "oxygen_bond_angstrom": 1.906, "share_of_its_oxygens_on_Si": 0.14, "share_of_its_oxygens_on_Hf": 0.71}, "U": {"effective_coordination_number": 4.48, "oxygen_bond_angstrom": 2.021, "share_of_its_oxygens_on_Si": 0.21, "share_of_its_oxygens_on_Hf": 0.55}}, "Si_O_Si_bridges": 44, "oxygens_on_one_Si": 8, "O_O_bonds": 0}, "structure_from_the_learned_potentials": {"cell_angstrom": [10.5, 10.5, 30.0], "elements": "Si O Si Si Si O O O O Si O O Si O O O O O Si O O Si O O Si Si O Si O Si O O O O Si O O Si O Si O O O Si Si O Si Si Si O Si O O O Si O O O O O O O O Si O O O O O Si O O Hf O Hf O O O O O O Hf O O O Hf Hf O Hf O O Hf Hf Hf O O Hf O Hf O O Hf Hf Hf O Hf O O O Hf O O Hf Hf Hf O O O O O O Hf O O Hf O O O O O O O O O O Hf O O Hf Hf O O O O U O O O O O O O U O O Te O Te U O O O O U O O U O O U O O O O", "tags": "000010011100010000011100110110011101101110000110110000111001101111001000221212122212212122222111211121122122221122122121122111222221111112111111111111111111111111111111111111", "positions_angstrom": [[8.664, 9.329, 6.075], [10.185, 8.838, 6.014], [7.684, 6.596, 5.928], [7.259, 2.282, 8.354], [8.769, 6.028, 13.367], [2.057, 10.131, 5.996], [5.978, 1.662, 7.561], [5.949, 3.808, 15.536], [4.287, 7.487, 11.762], [2.826, 2.394, 8.924], [9.453, 3.037, 5.082], [3.985, 9.291, 7.472], [4.941, 5.082, 6.102], [9.987, 10.447, 9.012], [10.035, 4.465, 7.331], [1.264, 8.725, 8.06], [8.048, 9.364, 7.595], [1.68, 3.224, 8.128], [7.469, 8.053, 8.395], [2.892, 5.35, 10.889], [3.581, 7.29, 9.26], [0.844, 7.24, 13.527], [6.226, 5.941, 5.585], [8.746, 0.332, 5.465], [5.303, 4.392, 9.029], [4.034, 6.429, 10.562], [8.416, 2.32, 7.239], [9.115, 0.62, 10.2], [4.183, 3.228, 9.172], [5.539, 1.998, 6.015], [4.389, 0.881, 5.744], [0.53, 5.075, 9.766], [10.262, 8.11, 10.156], [7.844, 1.4, 9.606], [3.386, 0.126, 6.786], [2.291, 1.998, 10.389], [6.738, 1.636, 17.535], [2.026, 5.938, 5.949], [10.147, 6.352, 14.159], [4.644, 9.124, 11.691], [6.776, 3.71, 8.932], [6.88, 1.986, 5.092], [7.811, 8.13, 5.327], [4.512, 8.522, 8.773], [0.859, 4.606, 8.245], [6.91, 1.645, 12.393], [1.36, 0.998, 11.229], [1.22, 8.806, 6.439], [1.307, 5.339, 11.175], [5.309, 5.463, 10.244], [9.922, 4.499, 5.702], [8.8, 5.603, 5.306], [1.813, 5.718, 7.55], [5.887, 7.891, 8.254], [8.885, 8.25, 11.009], [7.552, 6.189, 14.377], [3.658, 10.124, 12.461], [4.932, 5.23, 7.705], [3.539, 5.602, 5.483], [1.49, 10.023, 10.537], [1.42, 1.278, 12.804], [0.9, 5.006, 5.185], [4.705, 9.475, 10.075], [0.578, 9.286, 9.402], [7.714, 7.98, 9.954], [9.314, 1.111, 13.952], [4.967, 3.49, 5.791], [1.839, 7.519, 5.696], [8.731, 9.913, 11.309], [8.409, 1.913, 5.668], [7.998, 6.759, 7.543], [3.024, 1.074, 8.029], [6.33, 5.199, 23.393], [7.442, 3.45, 23.102], [4.537, 9.531, 20.666], [10.163, 10.447, 22.905], [2.189, 6.791, 14.35], [7.772, 1.7, 24.916], [0.72, 5.716, 16.806], [4.963, 1.697, 24.868], [10.162, 3.442, 22.9], [3.666, 10.447, 24.491], [8.177, 5.383, 17.173], [2.193, 10.446, 23.099], [7.443, 10.452, 23.103], [6.486, 5.594, 15.926], [1.078, 1.696, 23.382], [1.317, 10.47, 19.08], [1.08, 8.697, 23.384], [2.521, 8.698, 24.914], [2.521, 1.699, 24.907], [8.918, 3.447, 24.489], [1.08, 5.196, 23.383], [10.419, 3.381, 20.689], [4.851, 6.508, 15.104], [6.194, 1.745, 21.167], [6.331, 8.701, 23.391], [1.391, 2.493, 17.269], [1.558, 6.996, 20.503], [7.957, 8.265, 17.788], [4.914, 10.45, 22.908], [4.647, 6.637, 19.354], [10.201, 9.985, 15.127], [8.917, 10.449, 24.491], [7.774, 5.198, 24.918], [5.148, 2.192, 16.353], [10.215, 1.698, 24.861], [4.964, 5.198, 24.867], [2.192, 6.947, 23.1], [6.327, 1.7, 23.392], [2.722, 5.987, 18.857], [6.269, 8.93, 21.327], [3.666, 6.946, 24.492], [3.664, 3.447, 24.491], [0.076, 10.426, 20.644], [10.16, 6.946, 22.901], [4.964, 8.696, 24.864], [3.443, 7.847, 20.643], [2.521, 5.197, 24.913], [3.881, 0.506, 16.856], [2.425, 3.06, 19.8], [8.92, 6.947, 24.492], [7.774, 8.703, 24.918], [0.92, 1.722, 21.347], [7.453, 1.867, 19.622], [9.379, 1.512, 19.96], [4.913, 6.947, 22.908], [10.216, 5.195, 24.857], [4.913, 3.447, 22.909], [2.193, 3.449, 23.096], [10.216, 8.692, 24.86], [1.386, 0.28, 15.598], [7.244, 10.326, 19.1], [6.47, 6.41, 20.288], [0.942, 5.195, 21.253], [2.575, 1.15, 18.194], [8.439, 3.771, 20.213], [7.442, 6.95, 23.108], [7.541, 8.285, 19.854], [7.413, 5.11, 19.079], [3.989, 0.854, 19.862], [6.139, 3.463, 19.273], [10.219, 8.258, 16.204], [5.696, 5.818, 17.846], [1.907, 4.328, 17.757], [8.848, 6.539, 19.44], [1.005, 6.708, 11.976], [1.108, 8.75, 21.322], [5.258, 8.553, 19.039], [0.319, 3.41, 14.854], [8.887, 0.157, 16.635], [3.606, 2.052, 14.704], [3.351, 0.183, 14.623], [0.259, 4.297, 18.905], [10.216, 1.555, 11.003], [3.523, 5.456, 14.354], [8.078, 9.321, 14.351], [7.175, 10.126, 17.16], [7.282, 0.195, 13.386], [0.528, 8.805, 13.634], [6.109, 9.27, 12.351], [3.517, 8.951, 14.931], [8.692, 7.201, 12.19], [4.356, 2.968, 20.371], [9.069, 9.147, 20.568], [0.651, 7.619, 18.873], [10.293, 2.843, 13.218], [4.335, 4.866, 20.604], [3.971, 2.891, 17.933], [9.758, 6.953, 17.569], [8.905, 4.48, 12.841], [5.852, 0.707, 14.993], [3.098, 4.624, 15.985], [1.062, 4.082, 12.152]]}, "structure_after_r2SCAN": {"cell_angstrom": [10.5, 10.5, 30.0], "elements": "Si O Si Si Si O O O O Si O O Si O O O O O Si O O Si O O Si Si O Si O Si O O O O Si O O Si O Si O O O Si Si O Si Si Si O Si O O O Si O O O O O O O O Si O O O O O Si O O Hf O Hf O O O O O O Hf O O O Hf Hf O Hf O O Hf Hf Hf O O Hf O Hf O O Hf Hf Hf O Hf O O O Hf O O Hf Hf Hf O O O O O O Hf O O Hf O O O O O O O O O O Hf O O Hf Hf O O O O U O O O O O O O U O O Te O Te U O O O O U O O U O O U O O O O", "tags": "000010011100010000011100110110011101101110000110110000111001101111001000221212122212212122222111211121122122221122122121122111222221111112111111111111111111111111111111111111", "positions_angstrom": [[8.664, 9.329, 6.075], [10.185, 8.838, 6.014], [7.684, 6.596, 5.928], [7.259, 2.282, 8.354], [8.68, 6.0, 13.341], [2.057, 10.131, 5.996], [5.978, 1.662, 7.561], [5.882, 3.556, 15.467], [4.447, 7.565, 11.739], [2.827, 2.392, 8.922], [9.453, 3.037, 5.082], [3.985, 9.291, 7.472], [4.941, 5.082, 6.102], [9.964, 10.401, 9.012], [10.035, 4.465, 7.331], [1.264, 8.725, 8.06], [8.048, 9.364, 7.595], [1.68, 3.224, 8.128], [7.469, 8.053, 8.395], [2.886, 5.441, 11.041], [3.574, 7.312, 9.304], [0.782, 7.106, 13.644], [6.226, 5.941, 5.585], [8.746, 0.332, 5.465], [5.295, 4.396, 9.032], [4.052, 6.465, 10.614], [8.416, 2.32, 7.239], [9.106, 0.603, 10.191], [4.175, 3.236, 9.172], [5.539, 1.998, 6.015], [4.389, 0.881, 5.744], [0.574, 5.07, 9.778], [10.295, 8.065, 10.167], [7.828, 1.37, 9.596], [3.386, 0.126, 6.786], [2.317, 1.986, 10.392], [6.803, 1.344, 17.449], [2.026, 5.938, 5.949], [9.981, 6.345, 14.251], [4.742, 9.202, 11.622], [6.772, 3.707, 8.94], [6.88, 1.986, 5.092], [7.811, 8.13, 5.327], [4.512, 8.522, 8.773], [0.859, 4.606, 8.245], [7.846, 1.799, 12.502], [1.376, 0.986, 11.214], [1.22, 8.806, 6.439], [1.288, 5.279, 11.233], [5.286, 5.459, 10.253], [9.922, 4.499, 5.702], [8.8, 5.603, 5.306], [1.813, 5.718, 7.55], [5.887, 7.891, 8.254], [8.913, 8.222, 11.006], [7.412, 6.031, 14.292], [3.675, 10.167, 12.34], [4.932, 5.23, 7.705], [3.539, 5.602, 5.483], [1.492, 10.016, 10.517], [1.334, 1.226, 12.79], [0.9, 5.006, 5.185], [4.761, 9.53, 10.014], [0.576, 9.264, 9.404], [7.734, 8.004, 9.95], [9.53, 0.878, 14.18], [4.967, 3.49, 5.791], [1.839, 7.519, 5.696], [8.809, 9.888, 11.325], [8.409, 1.913, 5.668], [7.998, 6.759, 7.543], [3.024, 1.074, 8.029], [6.223, 4.738, 23.253], [7.335, 2.988, 22.962], [4.446, 9.164, 20.557], [10.056, 9.986, 22.765], [2.079, 6.548, 14.465], [7.665, 1.239, 24.776], [0.636, 5.347, 16.705], [4.856, 1.236, 24.728], [10.055, 2.981, 22.76], [3.559, 9.986, 24.351], [8.099, 4.986, 17.052], [2.086, 9.985, 22.959], [7.336, 9.99, 22.963], [6.401, 5.338, 15.86], [0.971, 1.235, 23.242], [1.233, 10.086, 18.903], [0.973, 8.236, 23.244], [2.414, 8.237, 24.774], [2.414, 1.238, 24.767], [8.811, 2.986, 24.349], [0.973, 4.734, 23.242], [10.338, 2.93, 20.593], [4.709, 6.199, 15.106], [6.022, 1.272, 21.004], [6.224, 8.24, 23.251], [1.225, 2.156, 17.174], [1.499, 6.55, 20.476], [7.838, 7.887, 17.592], [4.807, 9.988, 22.768], [4.564, 6.244, 19.303], [10.358, 9.788, 15.349], [8.81, 9.988, 24.351], [7.667, 4.737, 24.778], [5.193, 1.939, 16.378], [10.108, 1.237, 24.721], [4.857, 4.737, 24.727], [2.085, 6.486, 22.96], [6.22, 1.239, 23.252], [2.642, 5.562, 18.796], [6.175, 8.515, 21.19], [3.559, 6.485, 24.352], [3.557, 2.986, 24.351], [0.003, 9.997, 20.493], [10.054, 6.485, 22.761], [4.857, 8.235, 24.724], [3.366, 7.467, 20.551], [2.414, 4.736, 24.773], [4.118, 0.114, 16.703], [2.268, 2.793, 19.726], [8.813, 6.486, 24.352], [7.667, 8.242, 24.778], [0.87, 1.277, 21.195], [7.363, 1.483, 19.531], [9.273, 1.104, 19.913], [4.806, 6.486, 22.768], [10.109, 4.734, 24.717], [4.806, 2.986, 22.769], [2.086, 2.988, 22.956], [10.109, 8.231, 24.72], [1.632, -0.125, 15.957], [7.118, 9.938, 18.971], [6.361, 5.964, 20.204], [0.841, 4.738, 21.13], [2.442, 0.631, 17.808], [8.33, 3.352, 20.07], [7.335, 6.489, 22.968], [7.428, 7.89, 19.719], [7.307, 4.698, 18.968], [3.82, 0.458, 19.692], [5.971, 3.051, 19.169], [10.294, 8.031, 16.339], [5.609, 5.443, 17.766], [1.796, 3.933, 17.739], [8.687, 6.174, 19.292], [0.879, 6.59, 12.087], [1.0, 8.319, 21.176], [5.165, 8.148, 18.931], [-0.011, 3.356, 14.704], [8.956, -0.165, 16.767], [3.59, 1.809, 14.733], [3.516, -0.046, 14.53], [0.086, 3.928, 18.772], [10.232, 1.56, 10.93], [3.372, 5.177, 14.37], [8.135, 9.162, 14.409], [7.205, 9.767, 17.064], [7.566, 0.165, 13.445], [0.61, 8.697, 13.773], [6.19, 9.539, 12.266], [3.773, 8.705, 14.579], [8.654, 7.21, 12.2], [4.202, 2.519, 20.274], [8.976, 8.752, 20.359], [0.548, 7.083, 18.817], [10.083, 2.72, 13.072], [4.217, 4.408, 20.514], [3.785, 2.44, 17.825], [9.684, 6.551, 17.456], [8.918, 4.505, 12.711], [5.951, 0.65, 14.791], [2.976, 4.27, 15.934], [1.008, 3.952, 12.115]]}, "run_times": ["melt and quench of 2 cells with the learned potential PET-MAD, 64 runs (174 atoms): 2,227 to 6,177 s each on 4 vCPUs (AMD EPYC, Intel Xeon).", "r²SCAN relaxation, 127 runs (174 atoms): 573 to 6,241 s each on 16 vCPUs (AMD EPYC, Intel Xeon).", "HSE06 single point, 4 runs (174 atoms): 844 to 1,177 s each on 16 vCPUs (AMD EPYC)."]}